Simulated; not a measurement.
{"formula": "C11H21N2O5P", "space_group": "P2_1", "property": "refractive index and optical absorption", "method": {"name": "r²SCAN+rVV10 by independent particles, moved to HSE06's gap, without excitons, local fields, phonons or spin–orbit coupling", "program": "dft", "known_error": "In our tests on three crystals of molecules or rare-gas atoms the refractive index was 6 to 9% too high, partly because their relaxed cells are denser than the measured ones."}, "notes": ["The onsets rest on HSE06's gap, which is too narrow in such crystals, and leave out excitons, which lower a real edge and so take back much of that error, or reverse it. In our two tests, that gap lay 0.3 and 0.4 eV above the measured edge of absorption.", "Coordinates of k are in the reciprocal axes of the conventional cell.", "The remaining notes are on the crystal's structure and ground state.", "In a crystal of molecules, the gap in r²SCAN+rVV10 was typically 35 to 45% narrower than by G₀W₀ in our tests."], "caution": "Some of these results are doubtful; see the notes after them.", "values": {"refractive_index_at_long_wavelengths": 1.61, "electronic_permittivity": 2.59, "refractive_index_at_589_nm": 1.63, "refractive_index_at_589_nm_by_polarisation": {"at 9° from c": 1.58, "along b": 1.63, "nearly perpendicular to the bc plane": 1.67}, "birefringence_at_long_wavelengths": 0.079, "birefringence_at_589_nm": 0.088, "abbe_number": 47, "onset_of_direct_absorption_at_1_per_μm_eV": 5.44, "onset_above_band_gap_eV": 0.04, "onset_of_direct_absorption_at_10_per_μm_eV": 5.44, "direct_absorption_at_589_nm_per_μm": 0, "efficiency_of_an_ideal_solar_cell_0.5_μm_thick_by_direct_absorption_percent": 0.0}, "structure": {"cell": {"a": 7.011, "b": 10.585, "c": 9.097, "beta": 97.5}, "sites": [["C", "2a", 0.017, 0, 0.0265], ["C", "2a", 0.0585, 0.119, 0.1156], ["C", "2a", 0.1256, 0.8059, 0.6329], ["C", "2a", 0.1747, 0.4911, 0.0657], ["C", "2a", 0.2359, 0.6948, 0.4147], ["C", "2a", 0.2527, 0.2535, 0.7883], ["C", "2a", 0.2854, 0.7283, 0.5786], ["C", "2a", 0.2887, 0.1164, 0.7552], ["C", "2a", 0.3151, 0.6083, 0.6711], ["C", "2a", 0.4449, 0.8263, 0.0944], ["C", "2a", 0.4702, 0.8063, 0.6042], ["H", "2a", 0.044, 0.6932, 0.9249], ["H", "2a", 0.095, 0.8902, 0.5653], ["H", "2a", 0.1077, 0.6355, 0.3957], ["H", "2a", 0.1633, 0.8322, 0.7495], ["H", "2a", 0.1482, 0.2956, 0.7035], ["H", "2a", 0.2043, 0.1528, 0.1046], ["H", "2a", 0.1879, 0.4041, 0.1302], ["H", "2a", 0.1968, 0.5723, 0.1404], ["H", "2a", 0.1566, 0.063, 0.7606], ["H", "2a", 0.2108, 0.7806, 0.3485], ["H", "2a", 0.2029, 0.2655, 0.8961], ["H", "2a", 0.2901, 0.4956, -0.0045], ["H", "2a", 0.3128, 0.9587, 0.2109], ["H", "2a", 0.3551, 0.6431, 0.3769], ["H", "2a", 0.3277, 0.1048, 0.6438], ["H", "2a", 0.3616, 0.6306, 0.7875], ["H", "2a", 0.4, 0.076, 0.8366], ["H", "2a", 0.4192, 0.546, 0.6296], ["H", "2a", 0.4504, 0.895, 0.543], ["H", "2a", 0.4114, 0.2551, 0.4351], ["H", "2a", 0.5086, 0.8271, 0.7221], ["P", "2a", 0.0576, 0.0991, 0.3126], ["O", "2a", 0.0558, 0.2354, 0.3819], ["O", "2a", 0.1373, 0.5341, 0.6615], ["O", "2a", 0.2255, 0.0244, 0.3777], ["O", "2a", 0.4494, 0.7568, 0.9884], ["O", "2a", 0.4222, 0.3309, 0.7849], ["N", "2a", 0.1353, 0.9081, 0.0197], ["N", "2a", 0.3084, 0.9161, 0.1092]], "relaxed_in": "r²SCAN+rVV10", "starting_structure": "a measured one from the Crystallography Open Database"}, "ground_state": {"method": "r²SCAN+rVV10", "program": "dft", "energy_above_hull_meV_per_atom": 195, "magnetic_order": "none"}, "notes_on_the_results": {"notes": ["Every transition is moved up by 1.04 eV, which makes the least direct gap 5.44 eV, as in HSE06. The band gap in HSE06 is 5.40 eV, and without phonons nothing is absorbed between the two.", "The transition across r²SCAN+rVV10's least direct gap, at a point near k = (0.08, 0, −0.51), is weak: its Kane energy 2|p|²/m is 0.83 eV, as a mean over polarisations. The first transition at that point whose mean Kane energy is 1 eV or more lies 0.08 eV higher. But absorption is strong just above that gap, so the transition across the least direct gap doesn't describe the edge.", "Some polarisation reaches 1 per μm at 5.44 eV, but from 5.75 to 6.32 eV none does, and only at 6.46 eV do they all. The first polarisation lies along a and the last along b, 90° apart. In between, the strongest absorption falls back to 0.00 per μm, at 5.86 eV.", "Up to 12 eV, the mean ε₂, smoothed by 0.1 eV, has peaks of 3.4 at 5.5 eV, 0.73 at 7.2 eV and 1.1 at 8.8 eV.", "A weaker band lies below the main absorption, and the onset at 1 per μm may be either's.", "The remaining notes are on the crystal's structure and ground state.", "Its volume ends 9% smaller than in the measured structure from which it began. The calculation leaves out thermal and zero-point expansion."]}, "run_times": {"this_property": ["HSE06 single point with band energies (80 atoms, 12 k-points, bands at 8 k-points): 39 s on 32 vCPUs (Intel Xeon).", "r²SCAN+rVV10 single point with independent-particle optics (80 atoms, 24 k-points, 285 bands, k·p interpolation between the k-points): 61 s on 16 vCPUs (Intel Xeon).", "r²SCAN+rVV10 single point with independent-particle optics (80 atoms, 24 k-points, 1 k-point for the optics, 114 empty bands): 59 s on 16 vCPUs (Intel Xeon).", "Together these used 53 vCPU-minutes."]}}